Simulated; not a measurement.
{"formula": "Ag2HgGeTe2Se2", "space_group": "Fmm2", "property": "electronic permittivity and Born charges", "method": {"name": "HSE06 perturbation theory, with the ions held, on the structure from r²SCAN+rVV10", "program": "dft", "known_error": "In our tests of HSE06 on 19 crystals without moments, the electronic permittivity was typically 2% from the measured one, and at worst 35% too low."}, "notes": ["HSE06, or a U, can also open a gap in a crystal that is really a metal, and an insulator's response then doesn't apply to it.", "The structure's stability wasn't tested in HSE06.", "The remaining notes are on the crystal's structure and ground state.", "The ground state's two gaps alone don't show whether spin–orbit coupling has inverted the bands.", "r²SCAN+rVV10 puts Cu's and Ag's filled d levels too high, so such a compound's gap is typically 0.6 to 1.1 eV too narrow, and can close."], "caution": "Some of these results are doubtful; see the notes after them.", "structure": {"cell": {"a": 8.563, "b": 8.821, "c": 12.223}, "sites": [["Ag", "8b", 0.25, 0.25, 0], ["Hg", "4a", 0, 0, 0.2383], ["Ge", "4a", 0, 0, 0.7266], ["Te", "8c", 0, 0.2303, 0.8589], ["Se", "8d", 0.228, 0, 0.6128]], "relaxed_in": "r²SCAN+rVV10", "starting_structure": "a calculated one from the Open Quantum Materials Database"}, "values": {"electronic_permittivity": null, "refractive_index": null, "principal_refractive_indices": null, "birefringence": null, "reflectance_below_the_gap": null, "electronic_polarisability_Å3_per_formula_unit": null, "electronic_permittivity_tensor": null, "born_charges_e": null}, "ground_state": {"method": "r²SCAN+rVV10", "program": "dft", "energy_above_hull_meV_per_atom": 43, "magnetic_order": "none"}, "notes_on_the_results": {"notes": ["The numbers that follow are only as calculated, and are too unsure to count as results. The response to a field didn't converge with the k-points of our usual mesh, and no finer one was run. In HSE06 the least direct gap is under our limit of 0.3 eV, below which the response to a field may not be converged.", "Electronic permittivity ε∞, with the ions held: 8.98 along a, 10.00 along b and 8.62 along c, with a mean of 9.20. Well below the gap and above the vibrations, the mean gives a refractive index of 3.033, and the birefringence is 0.226.", "Born charges in e, as means over directions: Ag +1.32, Hg +2.95 (principal values +1.98, +3.41 and +3.46), Ge +2.50 (principal values +2.08, +2.62 and +2.80), Te −1.65 (principal values −2.76, −1.46 and −0.73), Se −2.39 (principal values −3.68, −1.86 and −1.64).", "The crystal has no gap in r²SCAN+rVV10, and a separate run found one of 0.26 eV in HSE06. Band gap in HSE06, with spin–orbit coupling: 0.15 eV, against 0.26 eV without it.", "Where the gap without exact exchange is narrow or closed, as it is here, HSE06's electronic permittivity can be far off."]}, "run_times": {"this_property": ["HSE06 single point (8 atoms, 32 k-points): 20 s on 16 vCPUs (AMD EPYC).", "HSE06 DFPT permittivity and Born charges with their ground state (8 atoms, 32 k-points): 18 min on 16 vCPUs (AMD EPYC).", "Together these used 4.9 vCPU-hours."]}}